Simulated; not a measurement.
{"formula": "Dy5Tl3", "space_group": "P6_3/mcm", "property": "relaxed structure and formation energy", "method": {"name": "r²SCAN", "program": "our DFT code", "known_error": "On compounds of trivalent lanthanides with 4f in the core in our tests, it missed measured volumes by 1.5% and five formation enthalpies by 0.1 eV per atom on average. Its competing phases and elements may have used one too. Put on one zero, their energies agreed within 0.13 meV per atom in nine of ten, but about one magnetic run in fifty ended in another state."}, "notes": ["A learned potential took the relaxation's first steps, and DFT finished it. No distortion of lower symmetry was looked for, except any that an order of spins or orbitals brings, so the crystal may be unstable against one.", "The values with spin–orbit coupling rest on a further run, with no atom moved. All the others leave it out. In our tests on six compounds, our DFT code and VASP differed by 0.01 eV per atom on average in the coupling's effect on the formation energy. The coupling's change in the states at the Fermi level is from a coarse mesh of k-points, which in our tests left it up to 0.06 per eV per atom off.", "The hull is built from a list of measured and predicted phases of these elements, in the same method. Most of those were relaxed by a learned potential and then loosely by DFT, which in a few left the potential's cell as it was.", "The states at the Fermi level are averaged over about 0.1 eV.", "A label such as Dy1 counts that element's sites, in the structure's order.", "Dy is calculated as trivalent, with its 4f electrons held in the core, so their moment and levels are left out. Its PAW file is pslibrary's, regenerated with an added f projector that was set by agreement with VASP.", "Its values with spin–orbit coupling are our DFT code's without it, plus the changes that VASP finds in r²SCAN, since our DFT code can't add it with our PAW files that hold 4f electrons in the core."], "caution": "Some of these results are doubtful; see the notes after them.", "structure": {"cell": {"a": 8.959, "c": 6.639}, "sites": [["Dy", "4d", "1/3", "2/3", 0], ["Dy", "6g", 0.2367, 0, 0.25], ["Tl", "6g", 0.5976, 0, 0.25]], "relaxed_in": "r²SCAN", "before_relaxation": {"source": "a calculated one from the Materials Project", "space_group": "P6_3/mcm", "cell": {"a": 8.955, "c": 6.647}, "sites": [["Dy", "4d", "1/3", "2/3", 0], ["Dy", "6g", 0.2364, 0, 0.25], ["Tl", "6g", 0.5972, 0, 0.25]]}}, "values": {"formation_energy_eV_per_atom": -0.434, "energy_above_hull_meV_per_atom": 15, "band_gap_eV": 0.0, "states_at_fermi_level_per_eV_per_atom": 1.07, "unenhanced_sommerfeld_coefficient_mJ_per_K2_per_mol_of_atoms": 2.52, "density_g_per_cm3": 10.26, "volume_Å3_per_atom": 28.84, "magnetic_order_without_4f_moments": "none", "formation_energy_with_spin_orbit_eV_per_atom": -0.475, "band_gap_with_spin_orbit_eV": 0.0, "states_at_fermi_level_with_spin_orbit_per_eV_per_atom": 1.04, "dimensions_of_bonding": 3, "is_polar": false, "nearest_neighbours_Å": {"Dy–Tl": 3.14}, "neighbours": {"Dy1": "6 Tl at 3.19 Å and 8 Dy (2 at 3.32 and 6 at 3.87 Å)", "Dy2": "5 Tl (2 at 3.14, 1 at 3.23 and 2 at 3.64 Å) and 10 Dy (2 at 3.67, 4 at 3.87 and 4 at 3.94 Å)", "Tl": "9 Dy (7 at 3.14 to 3.23 and 2 at 3.64 Å) and 2 Tl at 3.75 Å"}, "lowest_mixture_of_other_formulas": [{"formula": "Dy3Tl2", "space_group": "I4/mcm", "share_of_atoms": 0.938, "formation_energy_eV_per_atom": -0.479, "structure_is_by_analogy": true}, {"formula": "Dy", "share_of_atoms": 0.062}], "energy_above_that_mixture_meV_per_atom": 15}, "notes_on_the_results": {"notes": ["The formation energy is relative to hcp Dy (with weak ferromagnetic 5d moments in r²SCAN; another order or stacking of that metal may lie slightly lower) and hcp Tl.", "Another structure of this formula, one built by analogy with a form of Sc₅Ga₃, in space group P-1, lies 5 meV per atom below the crystal, which counts as a tie, and has nearly the same volume.", "The relaxed crystal is itself among the listed phases, one from the Materials Project, and the Materials Project or the COD lists a sample in its space group.", "Formation energies here have false steps from one lanthanide to the next. The energy above the hull mostly cancels these steps. These calculations overstate the lanthanides' contraction. In our r²SCAN tests against measured cells, insulators' volumes were typically 2% too large with Pr or Nd and 1 to 2% too small with Dy to Tm, against 0.5% too large with Y, La or Lu.", "No lower state came from starting with parallel or opposed spins.", "Its lanthanide's own metal may have a lower magnetic order or stacking than we have counted, which could raise the energy above the hull slightly.", "In r²SCAN the crystal came out without moments, but a metal with much Dy can have a lower state with weak 5d moments, as the element has. Its formation energy, and any height above the hull, would then be slightly too high."]}, "run_times": {"relaxation_and_ground_state": ["The learned potential PET-OMat, first guess at the structure, which DFT may not use (16 atoms): 12 s on 4 vCPUs (AMD EPYC).", "Our DFT code, r²SCAN single point, 3 runs (16 atoms): from 19 s (150 k-points, light settings) to 65 s (36 k-points, spin-polarised) on 4 vCPUs (AMD EPYC), summing to 1.8 min.", "Our DFT code, r²SCAN single point, 14 runs: from 11 s (16 atoms, 150 k-points, spin-polarised, light settings) to 2.2 min (32 atoms, 108 k-points, spin-polarised, light settings) on 16 vCPUs (AMD EPYC), summing to 10 min.", "Our DFT code, r²SCAN relaxation (16 atoms, 150 k-points, 5 steps): 20 s on 16 vCPUs (AMD EPYC).", "Our DFT code, r²SCAN single point with band energies (16 atoms, 150 k-points, bands at 68 k-points): 17 s on 16 vCPUs (AMD EPYC)."]}}